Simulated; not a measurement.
{"step": "IrCl(CO)* → Ir(CO)* + Cl*", "face": "IrSi(011)", "about": "Part of a network of reactions for the thermal atomic layer deposition of IrSi on itself. The slab was cut from the crystal at rev-vdW-DF2's lattice (a = 5.556, b = 3.295, c = 6.265 Å), and is 7.4 Å thick, with its lowest 50% of atoms held and Si outermost. In rev-vdW-DF2 it had the lowest surface energy, by only 1 to 3%, of 38 endings of 9 low-index faces that aren't polar, each in its smallest cell, at chemical potentials midway between those of the film's equilibria with its two neighbouring solids. In rev-vdW-DF2's tests of this slab with Cl, CO and an adatom, a finer k-mesh than the energies' moved an energy of adsorption by up to 0.03 eV (1.6%), and more held layers by 0.07 eV (4.1%), where the percentages are of those energies' mean size.", "method": "Plane-wave PAW DFT in our DFT code. rev-vdW-DF2 made the structures and vibrations, from starts that learned potentials proposed, and r²SCAN+rVV10, optB88-vdW and RPBE are single points on those structures. optB88-vdW is close kin to rev-vdW-DF2, so their agreement shows little, and RPBE has no dispersion, so it binds large fragments too weakly. A star marks what is adsorbed. Each fragment is alone in its cell on a clean face, where a film that grows is crowded and rough. Energies are electronic, with no zero-point energy unless they say so. The slab is Ir48Si48, with its lowest 48 atoms held, in a cell of 1.57 nm² by 25 Å, with a dipole correction. Its k-mesh is 2×2 shifted for structures and 2×2 shifted for energies, which are extrapolated from a Gaussian smearing of 0.2 eV. Each energy had a search for lower electronic states. rev-vdW-DF2's also tested for a magnet, and the other methods have spin only where it found one. Wavenumbers are with the slab held still, so by the reduced mass the stretch of a bond to one of its atoms is too low, by up to about half where that atom is much the lighter. Reactants and products are each at their lowest found, and apart, from runs that aren't among those timed here. Atoms count as bonded within 1.22 times the sum of their covalent radii plus 0.1 Å, and hollows of different stacking aren't told apart.", "search": "The learned potential PET-MAD began 18 scans and 40 guesses with the bonds half made, and refined the lowest, which it also tried at 24 other places. Another learned potential climbed from 32 copies of the lowest tops. DFT tried 3 of the lowest paths, and a lower one may exist. Moves between sites and conformers are taken to be faster than the step. One calculator jumped between all these structures, which is the likely cause of any warning on its trajectory's energy.", "known_errors": ["Against 15 barriers of small molecules on Ru, Rh, Ir and NiAl, derived from measurements (three are those of functionals that match molecular beams, one of them RPBE), the mean absolute error was 0.41 eV (46% of the mean size) in rev-vdW-DF2, 0.50 (55%) in r²SCAN+rVV10, 0.35 (39%) in optB88-vdW and 0.16 (18%) in RPBE. On average rev-vdW-DF2 put the 7 from the gas 0.56 eV (77%) too low, the 5 splittings on the surface 0.29 eV (31%) too low and the 3 recombinations 0.28 eV (22%) too high. In rev-vdW-DF2, 29 differences between them of over 0.2 eV (0.87 on average) were 58% off, and 86% had the right sign. So rev-vdW-DF2 missed our pass mark (0.2 eV and 25%, with differences under 50% off and 85% right in sign). RPBE met it. Trends between faces are barely tested. No measured case had a halogen, a precursor or a large ligand, or was on Mo or a silicide.", "In all 26 whole reactions that were checked against tabulated enthalpies (of metal halides, carbonyls and RuO₄), all four methods put the way from the gaseous precursor to the film too far uphill, by a mean 1.6 to 1.9 eV a molecule (47% to 57% of the mean size). Their spread doesn't show this error, and how it's shared among the steps is unknown.", "A random 162 steps were searched again on PET-MAD alone, about three times as hard and from another seed. In rev-vdW-DF2 its top was over 0.1 eV lower (about 14% of a typical barrier) in 24, and that much higher in 11. Only 10 of the lower ones were converged saddles that lead to the products, and those were at most 0.5 eV lower.", "As a test of the program alone, VASP made r²SCAN+rVV10 single points on the same structures for 1099 steps of smaller fragments without spin. Its barriers differed from our DFT code's by a mean 0.004 eV (0.6% of their mean size), and by at most 0.03."], "outcome": "The top is a saddle that was converged on DFT's forces, with a negative curvature along its mode. DFT relaxations from its two sides gave the structures before and after it. Those could stop at 0.05 eV/Å, so either may be a shelf and no true minimum.", "top_above_the_reactants_eV": {"rev-vdW-DF2": 0.42, "r²SCAN+rVV10": 0.52, "optB88-vdW": 0.39, "RPBE": 0.38, "range": "0.14 eV, 33% of their mean size (0.13 eV without RPBE)"}, "reaction_energy_eV": {"rev-vdW-DF2": -0.33, "r²SCAN+rVV10": -0.38, "optB88-vdW": -0.34, "RPBE": -0.49, "range": "0.16 eV, 42% of their mean size (0.05 eV without RPBE)", "signs": "agree"}, "rates": {"about": "By transition-state theory, at kT/h over the highest in free energy of the top and the two sides, with no tunnelling, diffusion or count of equivalent paths. Where two fragments meet, a constant is per site, and is to be multiplied by both coverages. The adsorbate's atoms vibrate harmonically on a rigid slab, with imaginary modes and those under 50 cm⁻¹ raised to that, which understates the entropy of what is loosely bound.", "°C": [200, 300, 400], "forward": {"rev-vdW-DF2_zero_point_change_to_the_top_eV": -0.01, "rev-vdW-DF2_prefactor_over_the_top_at_300_°C_per_s": "2.7e+12", "log10_rate_constant_per_s": {"rev-vdW-DF2": [8.1, 8.9, 9.4], "r²SCAN+rVV10": [7.1, 8.0, 8.7], "optB88-vdW": [8.4, 9.1, 9.6], "RPBE": [8.5, 9.2, 9.7], "range": [1.4, 1.2, 1.0], "range_without_RPBE": [1.3, 1.1, 0.9]}}, "backward": {"rev-vdW-DF2_zero_point_change_to_the_top_eV": -0.01, "rev-vdW-DF2_prefactor_over_the_top_at_300_°C_per_s": "3.2e+12", "log10_rate_constant_per_s": {"rev-vdW-DF2": [4.6, 6.0, 7.0], "r²SCAN+rVV10": [3.1, 4.8, 5.9], "optB88-vdW": [4.8, 6.2, 7.1], "RPBE": [3.3, 4.9, 6.1], "range": [1.7, 1.4, 1.2], "range_without_RPBE": [1.7, 1.4, 1.2]}}}, "in_rev-vdW-DF2": {"apart": {"IrCl(CO)*": "Ir to 4 Ir and 2 Si", "Ir(CO)*": "Ir to 4 Ir and 2 Si", "Cl*": "Cl to 1 Si"}, "along_the_path": {"before": {"eV_against_the_top_on_the_structures_mesh": -0.41, "parting_Ir1–Cl4_Å": 2.36, "bonded": "Ir to 4 Ir and 2 Si"}, "top": {"eV_against_the_top_on_the_structures_mesh": 0.0, "parting_Ir1–Cl4_Å": 2.67, "bonded": "Ir to 4 Ir and 2 Si; Cl to 1 Si"}, "after": {"eV_against_the_top_on_the_structures_mesh": -0.74, "parting_Ir1–Cl4_Å": 4.6, "bonded": "Ir to 4 Ir and 2 Si; Cl to 1 Si"}}, "at_the_top": {"bonds_to_the_slab_Å": {"Ir1–Si(s)": [2.34, 2.6], "Ir1–Ir(s)": [2.71, 2.79, 2.89, 2.98], "Cl4–Si(s)": [2.53]}, "own_bonds_Å": {"Ir1–C2": 1.87, "C2–O3": 1.16, "Ir1–Cl4": 2.67}, "bader_charge_e": -0.85, "bader_charges_e": {"Ir1": -0.18, "C2": 0.94, "O3": -1.1, "Cl4": -0.51}, "work_function_eV": {"clean": 4.95, "with_it": 5.27}, "d_band_centre_of_the_bonded_atoms_when_clean_eV": -2.11, "largest_move_of_a_slab_atom_Å": 0.29, "wavenumbers_cm-1": "100i 55 59 86 109 110 127 173 441 477 503 1992", "structure_Å": "Ir1 0.00 0.00 0.94; C2 0.42 1.11 2.38; O3 0.73 1.78 3.27; Cl4 -2.14 -1.20 1.99; Si(s) 0.19 0.14 -1.65; Ir(s) 2.12 1.26 -0.73; Ir(s) -2.11 -0.14 -1.03; Ir(s) -0.14 -2.14 -0.72; Ir(s) -0.44 2.36 -0.48; Si(s) 1.97 -1.05 0.25; Si(s) -3.88 -1.34 0.17"}}, "run_times": ["a search for a fragment's poses with the learned potential PET-MAD (100 atoms): 505 s on 16 vCPUs (AMD EPYC).", "a search for a step's saddles with the learned potential PET-MAD (100 atoms): 938 s on 16 vCPUs (AMD EPYC).", "rev-vdW-DF2 search for a saddle and its ends in our DFT code, with the learned potential PET-MAD choosing the steps, 2 runs (100 atoms): 186 to 1,501 s each on 16 vCPUs (AMD EPYC).", "rev-vdW-DF2 relaxation of a slab in our DFT code (96 atoms): 55 s on 16 vCPUs (AMD EPYC).", "rev-vdW-DF2 single point on a slab in our DFT code, with a search for lower electronic states, 3 runs (96 to 100 atoms): 29 to 543 s each on 16 vCPUs (AMD EPYC, Intel Xeon).", "r²SCAN+rVV10 single point on a slab in our DFT code, with a search for lower electronic states, 2 runs (96 to 100 atoms): 116 to 228 s each on 16 vCPUs (AMD EPYC, Intel Xeon).", "optB88-vdW single point on a slab in our DFT code, with a search for lower electronic states, 2 runs (96 to 100 atoms): 31 to 49 s each on 16 vCPUs (AMD EPYC).", "RPBE single point on a slab in our DFT code, with a search for lower electronic states, 2 runs (96 to 100 atoms): 21 to 116 s each on 16 vCPUs (AMD EPYC, Intel Xeon).", "searches for saddles and their ends with a learned potential, and not DFT (100 atoms): 20 s on one shared H100.", "rev-vdW-DF2 force constants of an adsorbate by finite differences in our DFT code (100 atoms): 434 s on 16 vCPUs (AMD EPYC)."]}